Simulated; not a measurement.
{"formula": "Zr6O11", "space_group": "Pmm2", "property": "spontaneous polarisation and its reversal", "method": {"name": "r²SCAN, by the Berry phase along a path from a relaxed non-polar structure, at 0 K", "program": "The DFT code, with our own scripts for that structure, the path, the branch and the barrier", "known_error": "In our tests on 22 ferroelectric phases, the polarisation at 0 K was typically 28% from the one measured at finite temperature and usually too high, by half or more in all five with barriers under 5 meV per atom. At worst it was 6.6 times the measured one in SrBi₂Ta₂O₉ and 3.5 times in Sn₂P₂S₆, or 1.9 and 2.3 times other published values, which we took up only after seeing those misses. No measurement tests the barrier or the field."}, "notes": ["The polarisation is the change from the reference, a non-polar structure halfway to the reversed crystal, on the one branch that the Berry phase follows over 6 points of a path from there to the crystal, which are interpolated and not relaxed. It is the charge that this route carries, and one that moves other atoms, or turns whole molecules, can give another size or the opposite sign.", "The reference was relaxed with its symmetry held, and is given with its own axes, origin and order of sites.", "The shifts of the crystal's sites run from the reference to the crystal, and are measured from the mean of the O atoms.", "The reference is the top of the path. Another route could be easier.", "The ideal field comes from the path's steepest slope of the energy against the polarisation, with the whole crystal turning over at once. Real crystals switch at far lower fields, by moving the walls between domains, if they don't break down first.", "The search went on to far references, which take a large shear, or a shift of over 1.2 Å for some atom or 0.56 Å as a root mean square.", "Of four far references that were found, DFT was given only the two that a learned potential, PET-OMat, chose after relaxing each itself. No value here is the potential's.", "Beside a near reference, a far one is taken for the top of the polar well only where a firm path with a low barrier leads to it."], "caution": "The crystal's structure or ground state is in some doubt; see the notes after the results.", "values": {"spontaneous_polarisation_μC_per_cm2": 3.7, "switching_barrier_upper_bound_meV_per_atom": 29.7, "polar_well_depth_upper_bound_meV_per_atom": 29.7, "ideal_switching_field_upper_bound_MV_per_cm": 201, "its_components_along_the_axes_μC_per_cm2": {"c": -3.7}, "quanta_between_branches_μC_per_cm2": {"c": 124}, "shifts_along_the_polarisation_Å": {"Zr1": -0.01, "Zr2": -0.01, "Zr3": -0.01, "Zr4": -0.02, "Zr5": -0.01, "Zr6": 0.0, "O1": 0.21, "O2": 0.22, "O3": 0.31, "O4": 0.29, "O5": 0.26, "O6": 0.22, "O7": -0.25, "O8": -0.37, "O9": -0.34, "O10": -0.3, "O11": -0.26}, "reference_band_gap_eV": 0.74, "reference_energy_above_the_crystal_meV_per_atom": 29.7, "reference_structure": {"space_group": "P-4m2", "cell": {"a": 3.597, "c": 15.185}, "sites": [["Zr", "2g", 0, 0.5, 0.0838], ["Zr", "2g", 0, 0.5, 0.4174], ["Zr", "2g", 0, 0.5, 0.7485], ["O", "1a", 0, 0, 0], ["O", "1b", 0.5, 0.5, 0], ["O", "1c", 0.5, 0.5, 0.5], ["O", "2e", 0, 0, 0.1706], ["O", "2e", 0, 0, 0.3407], ["O", "2f", 0.5, 0.5, 0.1649], ["O", "2f", 0.5, 0.5, 0.3309]]}}, "structure": {"cell": {"a": 3.587, "b": 3.604, "c": 15.612}, "sites": [["Zr", "1a", 0, 0, 0], ["Zr", "1a", 0, 0, 0.3313], ["Zr", "1a", 0, 0, 0.6645], ["Zr", "1d", 0.5, 0.5, 0.1665], ["Zr", "1d", 0.5, 0.5, 0.4969], ["Zr", "1d", 0.5, 0.5, 0.8319], ["O", "1b", 0, 0.5, 0.0655], ["O", "1b", 0, 0.5, 0.2337], ["O", "1b", 0, 0.5, 0.3972], ["O", "1b", 0, 0.5, 0.5641], ["O", "1b", 0, 0.5, 0.7311], ["O", "1b", 0, 0.5, 0.8984], ["O", "1c", 0.5, 0, 0.1046], ["O", "1c", 0.5, 0, 0.4311], ["O", "1c", 0.5, 0, 0.5989], ["O", "1c", 0.5, 0, 0.7669], ["O", "1c", 0.5, 0, 0.9351]], "relaxed_in": "r²SCAN", "starting_structure": "a calculated one from the Alexandria database"}, "ground_state": {"method": "r²SCAN", "program": "dft", "energy_above_hull_meV_per_atom": 82, "magnetic_order": "none"}, "notes_on_the_results": {"notes": ["The path has a gap at every point that was calculated.", "Another reference, in space group Pmmm, lies 185 meV per atom above the crystal. It gives no polarisation, since it has no gap, or one under 0.15 eV, in r²SCAN (whose gaps are usually too narrow).", "A far one, in space group C2/m, lies 5.4 meV per atom above the crystal. It gives no polarisation, since it has no gap, or one under 0.15 eV, in r²SCAN (whose gaps are usually too narrow).", "A far one, in space group Pmmm, lies 185 meV per atom above the crystal. It gives no polarisation, since it has no gap, or one under 0.15 eV, in r²SCAN (whose gaps are usually too narrow).", "The remaining notes are on the crystal's structure and ground state.", "Learned potentials relaxed some other structures of this formula and put them higher, and DFT didn't calculate them, so one may still be lower.", "At its size, the gap in r²SCAN is typically 20 to 40% too narrow, by our tests, and can be under half the real one."]}, "run_times": {"this_property": ["r²SCAN relaxation, 3 runs (17 atoms, 98 k-points): from 48 s (6 steps) to 94 s (13 steps) on 4 vCPUs (AMD EPYC), summing to 3.8 min.", "r²SCAN relaxation, 15 runs (17 atoms): from 8 s (196 k-points, 3 steps) to 33 s (96 k-points, 15 steps) on 16 vCPUs (AMD EPYC), summing to 4.7 min.", "r²SCAN single point, 3 runs (17 atoms, 256 k-points): 29 to 37 s each on 4 vCPUs (AMD EPYC), summing to 95 s.", "r²SCAN single point, 4 runs (17 atoms, 462 k-points): 11 to 13 s each on 16 vCPUs (AMD EPYC), summing to 49 s.", "r²SCAN single point with band energies (17 atoms, 128 k-points, bands at 77 k-points): 19 s on 16 vCPUs (AMD EPYC).", "r²SCAN single point with band energies, 2 runs (17 atoms, 128 k-points): 19 s (bands at 17 k-points) and 25 s (bands at 31 k-points) on 4 vCPUs (AMD EPYC).", "r²SCAN single point with Berry-phase polarisation, 6 runs (17 atoms, 300 k-points): 2.4 to 3.5 min each on 4 vCPUs (AMD EPYC), summing to 19 min.", "The learned potential PET-OMat, screening of polarisation-switching paths (17 atoms, 4 paths): 21 s on 4 vCPUs (Intel Xeon).", "Together these used 3.3 vCPU-hours."]}}